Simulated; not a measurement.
{"material": "amorphous Si₆₈Al₁₉Zr₁₃ oxide", "nominal_atomic_percent": {"Al": 6.54, "O": 65.58, "Si": 23.41, "Zr": 4.48}, "how_its_cells_were_made": "The learned potential PET-MAD-S 1.6 cooled 6 melts of about 99 atoms (starting temperature 3600 to 4500 K) at 79 to 98 K/ps, with its pressure corrected to DFT's, to 45% of their starting temperature, and then to 300 K in a few ps. VASP, in r²SCAN+rVV10 without spin, then relaxed each glass's atoms and volume at 0 K. Springs kept the hot anions from pairing. So fast a quench leaves more disorder than a real glass has, and the composition may really crystallise or unmix.", "cell": "Number 2 of 6. One cell's values scatter about the glass's.", "atoms_in_the_cell": {"Al": 6, "O": 63, "Si": 23, "Zr": 4}, "structure": {"method": "A learned potential's quench, last relaxed in r²SCAN+rVV10 by our DFT code.", "cubic_cell_side_angstrom": 10.991, "positions_angstrom": {"Al": [[10.88, 5.11, 8.81], [2.97, 4.74, 8.35], [5.3, 4.7, 6.9], [1.49, 3.55, 1.74], [1.26, 10.14, 9.78], [9.49, 9.32, 10.15]], "O": [[10.95, 1.51, 5.04], [10.0, 1.79, 0.2], [10.78, 3.43, 9.25], [3.32, 3.72, 1.64], [2.17, 2.93, 5.65], [8.79, 7.93, 10.76], [8.0, 5.56, 0.84], [0.49, 10.46, 6.44], [3.53, 0.85, 6.39], [4.78, 10.75, 4.36], [3.64, 5.4, 6.74], [6.6, 9.65, 5.95], [8.39, 10.76, 10.57], [2.87, 4.39, 10.08], [0.29, 4.29, 4.93], [1.34, 5.24, 7.72], [7.53, 2.14, 9.07], [8.25, 0.18, 4.52], [7.36, 1.05, 6.77], [8.95, 9.88, 6.75], [3.82, 2.04, 3.63], [9.1, 0.12, 2.11], [10.6, 9.66, 8.77], [7.3, 6.37, 3.7], [1.33, 6.76, 4.24], [3.08, 2.89, 8.0], [4.54, 2.4, 10.62], [5.6, 8.32, 4.01], [5.02, 4.83, 8.68], [5.38, 10.86, 0.41], [1.17, 2.61, 3.1], [2.74, 10.87, 10.84], [3.42, 10.78, 2.22], [7.17, 2.34, 0.96], [6.88, 5.3, 6.87], [5.55, 3.97, 2.96], [4.7, 0.36, 8.59], [0.78, 5.2, 1.89], [9.05, 5.59, 5.61], [2.45, 10.44, 8.32], [4.19, 9.32, 6.44], [9.34, 5.59, 8.16], [1.79, 8.47, 10.07], [3.18, 4.67, 4.04], [3.97, 8.69, 0.64], [0.97, 1.02, 9.45], [5.19, 4.97, 0.23], [0.19, 6.0, 10.3], [4.9, 3.16, 6.15], [4.04, 6.98, 9.6], [10.75, 10.19, 0.17], [8.21, 8.88, 3.35], [2.54, 6.52, 0.61], [10.58, 10.05, 3.98], [1.4, 2.67, 0.28], [8.51, 4.11, 3.37], [6.6, 6.8, 10.0], [6.74, 7.74, 1.54], [0.42, 7.54, 1.68], [9.72, 1.07, 7.88], [8.67, 3.35, 6.96], [9.82, 6.42, 3.32], [2.06, 0.04, 4.34]], "Si": [[9.05, 10.25, 3.47], [0.82, 2.81, 4.65], [3.51, 2.45, 6.46], [8.35, 1.97, 7.7], [7.78, 10.71, 5.99], [0.23, 2.28, 10.22], [4.03, 3.6, 3.22], [9.6, 0.3, 0.6], [3.78, 10.58, 7.42], [8.45, 4.98, 6.98], [10.23, 10.57, 7.45], [5.27, 5.93, 9.84], [3.49, 0.45, 3.67], [0.55, 10.98, 4.9], [5.24, 9.44, 5.15], [8.69, 5.56, 4.07], [0.93, 6.39, 0.62], [3.94, 10.29, 0.8], [7.59, 7.02, 0.31], [0.36, 6.54, 2.99], [6.94, 7.86, 3.15], [3.07, 7.74, 10.68], [3.98, 3.87, 0.11]], "Zr": [[3.1, 1.35, 9.46], [1.93, 5.33, 5.54], [7.21, 4.08, 1.9], [6.57, 1.21, 10.53]]}}, "density": {"method": "The volume that VASP's r²SCAN+rVV10 gave after the learned potential's quench.", "known_error": "It was 4% from the measured density (root mean square) in 45 oxide glasses and dense films.", "g_per_cm3": 2.73}, "thermal_conductivity": {"method": "Calculated by the harmonic theory of Allen and Feldman, in r²SCAN+rVV10 without spin, by our plane-wave PAW DFT code. That relaxed the cell's atoms again at its volume, to 0.003 eV/Å, and found its force constants by perturbation theory, at 500 eV and Γ. They were interpolated to 4×4×4 wavevectors, with the long-ranged forces of the Born charges. A mode's diffusivity sums its couplings to the others by the heat flux, and we gave that sum's delta function a Gaussian's standard deviation of 1.5 meV, which is four spacings of the lower half of the modes. The modes have Bose–Einstein statistics, and the structure is frozen at every temperature. Anharmonicity, the long free paths of sound waves, any electrons' heat and a film's interfaces are left out.", "known_error": "It usually reads low, and it failed its check on films. For about 55 bulk oxide glasses at room temperature, it gave a median 0.8 of the measured value, and 0.65 to 1.1 for eight in ten. About a quarter of those were measured as diffusivities, which we multiplied by our own heat capacities. For 19 oxide and nitride films the median was 0.8 too, but that range was 0.5 to 1.6, and it predicted the changes between one laboratory's films no better than assuming none. In–Zn and In–Ga–Zn oxides read 0.45 to 0.75, and no oxide of Hf or Zr could be checked. Other temperatures are nearly unchecked, and the cold values can be much lower still, as Si₃N₄'s was at 100 K.", "at_300_k_w_per_m_k": 0.794, "along_x_y_and_z_at_300_k_w_per_m_k": [0.822, 0.633, 0.928], "by_temperature_w_per_m_k": {"100 K": 0.388, "150 K": 0.542, "200 K": 0.652, "250 K": 0.733, "300 K": 0.794, "400 K": 0.879, "500 K": 0.932, "600 K": 0.967}}, "dielectric_response": {"method": "Perturbation theory in r²SCAN+rVV10 by our DFT code, on a shifted 2×2×2 mesh, with the ions' part from the harmonic modes at Γ. One soft mode can dominate that part in a cell.", "known_error": "These weren't themselves checked against measurements. In 356 oxide cells both constants were a median 2% above those of a method in VASP, whose static constant erred by about 25% against measured oxides. That one was 1.6 to 1.8 times too high for five of nine films with much La or Zr, and only 0.4 to 0.6 of the four highest measured constants, those of Nb₂O₅, SrTa₂O₆, LaLuO₃ and a bismuth borate.", "electronic_dielectric_constant": 2.49, "static_dielectric_constant": 6.25, "mean_born_charges_e": {"Al": 2.76, "O": -1.72, "Si": 3.23, "Zr": 4.36}}, "run_times": ["r²SCAN+rVV10 relaxation, perturbation theory with a field and Allen–Feldman sums in our DFT code (96 atoms): 458 s on 16 vCPUs (AMD EPYC)."]}